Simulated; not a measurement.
{"property": "how strain changes a point defect's energies", "host": "θ-phase CuAl2", "formula": "CuAl2", "defect": "P on a site of Cu", "symbol": "P_Cu", "method": "Plane-wave PAW DFT, in a supercell of 96 sites with 6×6×6 k-points, Methfessel–Paxton smearing of 0.2 eV and the defect's own symmetry, at 0 K and without vibrations, dispersion or spin–orbit coupling. It started on that site and was rattled and relaxed, and no other site was searched. PBEsol relaxed the atoms to 0.005 eV/Å without strain, and to 0.01 at each strain of the series. r²SCAN and RPBE each moved the atoms again, without strain. Each method has its own lattice and elastic constants, and its cutoff's middle is 390 eV in PBEsol, 450 eV in r²SCAN and 390 eV in RPBE. Each relaxed cell was searched for lower electronic states of that symmetry. A strained one starts from the unstrained structure and magnetic order, so another form may come lower under strain. Dipoles come from the stress less the perfect supercell's, averaged over the defect's own symmetry.", "known_error": "On about 4×4×4 k-points the main method (PBEsol, or RPBE in Fe, Co and Ni) missed 63 measured volumes of solutes and vacancies in elemental metals by just over 25% of their mean size on average, with every clear sign right, which narrowly fails a mark that was set beforehand. It was worst in iron and for both vacancies that were checked, whose contractions came out about twice the measured ones. No compound was checked. The series' departures from straight lines depend on the k-mesh, and are unsure.", "definitions": "Strain and stress are positive in tension. The conventional cell's a lies along x and its b in the plane of x and y, and tensors are listed as xx, yy, zz, yz, xz and xy. The elastic dipole is minus the formation energy's slope in the strain, with the atoms' chemical potentials fixed. The relaxation volume is that energy's slope in the pressure, where 1 Å³ is 6.24 meV/GPa. It's the crystal's change of volume at a fixed number of sites. An atom's listed neighbours are only its nearest, and may leave out bonds that are over about a tenth longer. Under biaxial strain the crystal is a film on the named plane with a free face, and under uniaxial stress a bar along the named direction with free sides, both by linear elasticity.", "notes": ["In this host the slopes under biaxial strain or uniaxial stress may depend on the k-mesh. In three of eight repeats on a finer k-mesh in non-cubic metals, a single defect's slope under biaxial strain or uniaxial stress moved by 12 to 17%, while its volume held."], "host_crystal": {"space_group": "I4/mcm", "a_b_c_Å": {"PBEsol": [5.999, 5.999, 4.818], "r²SCAN": [6.001, 6.001, 4.8], "RPBE": [6.107, 6.107, 4.913]}, "volume_per_atom_Å3": {"PBEsol": 14.45, "r²SCAN": 14.4, "RPBE": 15.27}, "bulk_modulus_GPa": {"PBEsol": 109, "r²SCAN": 114, "RPBE": 94}, "elastic_constants_in_PBEsol_GPa": {"C11": 186, "C12": 78, "C13": 65, "C33": 194, "C44": 33, "C66": 54}}, "structure_in_PBEsol": {"point_group_within_0.04_Å": "422", "in_words": "One P has 2 Cu at 2.38 Å and 8 Al at 2.65 Å, and lies on a site of Cu, which in the perfect crystal has 10 neighbours at a mean 2.53 Å.", "nearest_atoms_Å": ["P 0.00 0.00 0.00", "Cu 0.00 0.00 2.38", "Cu 0.00 0.00 -2.38", "Al 2.12 -0.98 1.25", "Al 2.12 0.98 -1.25", "Al 0.98 2.12 1.25", "Al -2.12 0.98 1.25", "Al -0.98 -2.12 1.25", "Al 0.98 -2.12 -1.25", "Al -0.98 2.12 -1.25", "Al -2.12 -0.98 -1.25"]}, "Bader_charges_and_volumes_in_PBEsol": "P -1.97 e and 22.9 Å³; the perfect host's Al +0.90 e and 11.9 Å³; the perfect host's Cu -1.81 e and 19.5 Å³", "elastic_dipole_eV": {"PBEsol": [0.7, 0.7, 6.0, 0.0, 0.0, 0.0], "r²SCAN": [0.7, 0.7, 6.5, 0.0, 0.0, 0.0], "RPBE": [0.3, 0.3, 5.3, 0.0, 0.0, 0.0]}, "relaxation_volume_Å3": {"PBEsol": 3.7, "r²SCAN": 3.8, "RPBE": 3.5}, "slopes_of_the_formation_energy": {"meV_per_%_of_biaxial_strain": {"(0 0 1)": {"PBEsol": 27, "r²SCAN": 29, "RPBE": 27}}, "meV_per_%_of_strain_under_uniaxial_stress": {"[1 0 0]": {"PBEsol": 9, "r²SCAN": 9, "RPBE": 9}}}, "agreement_of_the_methods": "Each of the defect's volumes and slopes has 3 methods. Of the 3 that aren't close to zero, they agree on every sign, and their range is a median 7% of the largest size.", "series_in_PBEsol": {"hydrostatic_pressure": {"volume_change_%": [-1.5, 0.0, 1.5], "pressure_GPa": [1.69, 0.0, -1.58], "defect": {"change_in_formation_energy_meV": [38, 0, -38], "mean_distance_from_P_to_its_2_nearest_Cu_Å": [2.372, 2.385, 2.399]}}, "biaxial_strain_on_(0 0 1)": {"strain_%": [-2.0, -1.0, 0.0, 1.0, 2.0], "stress_GPa": [-4.53, -2.26, 0.0, 2.13, 4.16], "volume_change_per_unit_strain": 1.33, "defect": {"change_in_formation_energy_meV": [-5, -14, 0, 29, 47], "mean_distance_from_P_to_its_2_nearest_Cu_Å": [2.426, 2.405, 2.385, 2.365, 2.341]}}, "uniaxial_stress_along_[1 0 0]": {"strain_%": [-1.0, 0.0, 1.0], "stress_GPa": [-1.43, 0.0, 1.45], "volume_change_per_unit_strain": 0.44, "defect": {"change_in_formation_energy_meV": [-4, 0, 12], "mean_distance_from_P_to_its_2_nearest_Cu_Å": [2.392, 2.385, 2.378]}}}, "run_times": ["PBEsol relaxation, in the DFT code (96 atoms): 28 s on 32 vCPUs (AMD EPYC 9755).", "PBEsol relaxation and search for lower states of the perfect supercell, in the DFT code (96 atoms): 37 s on 32 vCPUs (AMD EPYC).", "PBEsol relaxation and search for lower states, in the DFT code (96 atoms): 108 s on 32 vCPUs (AMD EPYC).", "PBEsol relaxations and searches for lower states under strain of the perfect supercell, in the DFT code, 3 runs (96 atoms): 70 to 139 s each on 32 vCPUs (AMD EPYC).", "PBEsol relaxations and searches for lower states under strain, in the DFT code, 3 runs (96 atoms): 307 to 836 s each on 32 vCPUs (AMD EPYC, AMD EPYC 9755).", "r²SCAN relaxation and search for lower states of the perfect supercell, in the DFT code (96 atoms): 51 s on 32 vCPUs (AMD EPYC).", "r²SCAN relaxation and search for lower states, in the DFT code (96 atoms): 410 s on 32 vCPUs (AMD EPYC 9755).", "RPBE relaxation and search for lower states of the perfect supercell, in the DFT code (96 atoms): 33 s on 32 vCPUs (AMD EPYC).", "RPBE relaxation and search for lower states, in the DFT code (96 atoms): 102 s on 32 vCPUs (AMD EPYC)."]}